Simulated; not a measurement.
{"subject": "Diffusion of one Sb adatom on bare MgO(100)", "series": ["Adatoms on bare MgO(100), in which the adatom changes", "Sb adatoms on bare faces of compounds and semiconductors, in which the substrate changes"], "substrate": "The cell has Mg₄₈O₄₈ and one adatom, in 11.87 × 11.87 Å at 90°, and is 19.7 Å high. The slab was cut from the bulk crystal, with 3 planes, of which the lowest is held. Its back is bare. Its lattice constants are r²SCAN+rVV10's. The clean slab was relaxed in each semilocal method, also from one random shake, which found nothing lower by over 0.02 eV.", "method": {"r²SCAN+rVV10": "Plane-wave PAW in the DFT code, with a cutoff of 570 eV (the middle of a smooth one), 2 × 2 k-points shifted off Γ, Gaussian smearing of 0.01 eV extrapolated to zero, and a dipole correction. Spin is collinear, with a free moment. Each site and saddle is converged to 0.03 eV/Å on DFT's own forces, and each saddle's DFT curvature along its path is negative or nearly zero, unless a doubt says otherwise. Forces had an SCF tolerance of 1e-6 eV an atom, which is looser than the default. Each energy had the default, and the program's search for lower electronic states.", "rev-vdW-DF2": "Converged in the same way in the same cell, with a cutoff of 510 eV. r²SCAN+rVV10's points didn't give its barriers, so it had a search of its own, from those paths.", "PBEsol": "Converged in the same way in the same cell, with a cutoff of 510 eV. It had a search of its own, from r²SCAN+rVV10's paths. Its search took in a site that another search had found, and that proved lower in this method.", "HSE06+D3(BJ)": "Single points on r²SCAN+rVV10's structures, at 510 eV, with the search for lower electronic states. D3 has its published weights, under which its coefficients can jump along a path, so the barriers are HSE06's without it. Only each route's highest saddle was repeated.", "search": "The learned potential PET-MAD-S v1.6.0 and then PET-OMat-S v1.0.0, corrected to this case's 130 r²SCAN+rVV10 points, proposed the structures. From 6 unlike places it found 3 sites and traced 4 paths between sites. Exchange with the surface's atoms isn't covered. Every energy here is DFT's, but which sites a saddle joins, and the stability of each point in other directions, rest on that corrected potential. One more round let routes stop at minima beneath the surface that lie above the lowest site, and gave no clearly lower route on the corrected potential.", "left_out": "The energies have no zero-point or thermal part, and no spin–orbit coupling. The cell is neutral, and the surface has no defects but those named."}, "known_errors": ["Against 87 measured barriers on flat faces, mostly of metals, r²SCAN+rVV10's median error is 26% (0.08 eV), more often too high than too low, which misses our mark of 20%. Between cases that share an adatom or a substrate and differ by over 0.1 eV, it has the right order in 169 of 186 pairs, with a mean error of 47% of the mean difference. The measurements have errors too, and those of different laboratories sometimes differ severalfold. Only 9 of them aren't on metals (Ge(001), Si(001), TiO2(110), graphene), and there the median error is 31% (0.09 eV), or 26% in PBEsol.", "Against 26 measured adsorption energies of metal atoms, nearly all on metals, r²SCAN+rVV10's median error is 26% (0.53 eV; always guessing the measured median gives 15%), and it binds too strongly in 21. That misses our mark of 10%.", "A harder search from other starts, begun on another potential, was made for 19 random cases of this sort (4 slower ones, on the less symmetric faces above all, had not ended, and may do worse). It changed 1 of 18 barriers by over 0.03 eV (+0.12 eV), and 3 more had a value in only one of the searches. Rearranged structures are only met by chance, and it met one over 0.1 eV below the usual search's lowest in 4 of those cases. In one its lowest site was 0.1 eV (3%) lower.", "Thicker or wider slabs of this sort weren't tried with an adatom."], "meanings": "An adsorption energy is from the clean slab and the free atom, and is negative where the atom binds. A barrier for hopping is the highest saddle on the lowest route that was found from the adatom's lowest site to a copy of it, less that site's energy. A structure counts as rearranged, and not as a site, if an atom of the slab has left its place, or if the adatom lies over 2 Å below where it would touch the slab from above (by covalent radii).", "doubts": ["Some of these results are doubtful; see the notes after them."], "energies_eV": {"barrier for hopping, in the easiest direction": {"r²SCAN+rVV10": 0.37, "rev-vdW-DF2": 0.392, "PBEsol": 0.529}, "adsorption energy": {"r²SCAN+rVV10": -0.679, "rev-vdW-DF2": -0.689, "PBEsol": -0.763}}, "agreement_between_methods": ["The barrier for hopping spans 0.159 eV among these 3 methods, or 37% of their mean size.", "The adsorption energy spans 0.084 eV among these 3 methods, or 12% of their mean size.", "They agree on the sign of each energy that more than one of them gives."], "rates_per_second": {"about": "At 25, 100, 250 and 400 °C, for crossing one copy of that saddle from the site that its barrier counts from, by transition-state theory with no tunnelling or recrossing. The prefactors haven't been checked against measurements, and an error of 0.1 eV in a barrier changes a rate 49-fold at 25 °C and 5.6-fold at 400 °C.", "hopping, in the easiest direction": {"prefactor": "6.2e12, 7.8e12, 1.1e13, 1.4e13 (assumed to be kT/h, so these rates may be tenfold off or more)", "r²SCAN+rVV10": "3.5e6, 7.8e7, 3.0e9, 2.4e10", "rev-vdW-DF2": "1.5e6, 3.9e7, 1.8e9, 1.6e10", "PBEsol": "7.1e3, 5.6e5, 8.7e7, 1.5e9", "fastest_over_slowest": "4.9e2, 1.4e2, 34, 16"}}, "routes_in_r²SCAN+rVV10": {"barrier for hopping, in the easiest direction": "Routes of this height span the whole plane. On the corrected potential one of them has 5 moves, of 0.8, 1.0, 0.5, 1.0 and 0.8 Å, and advances by (-3.0, 0.0) Å."}, "sites_and_saddles_in_r²SCAN+rVV10": {"lowest site": {"nearest_neighbours_A": "1 O at 2.16, 2 Mg at 3.09, 2 Mg at 3.17", "height_over_the_clean_slab's_outermost_atom_A": 2.25, "most_displaced_atom_of_the_slab": "Mg, by 0.11 Å", "adatom's_Bader_charge_e": -0.2, "adatom's_Hirshfeld_moment_muB": 0.77, "cell's_moment_muB": 1.0, "highest_filled_and_lowest_empty_level_at_the_sampled_k_points_from_the_vacuum_eV": {"r²SCAN+rVV10": [-3.97, -3.27]}, "atoms_around_the_adatom_A": "Sb 0.00 0.00 0.00; O 0.00 0.00 -2.16; Mg 1.53 -1.53 -2.20; Mg -1.53 1.53 -2.20; Mg -1.55 -1.55 -2.29; Mg 1.55 1.55 -2.29; O 2.97 0.01 -2.27; O -0.01 -2.97 -2.27; O -2.97 -0.01 -2.27; O 0.01 2.97 -2.27"}, "saddle of the hop": {"energy_over_the_lowest_site_eV": 0.37, "nearest_neighbours_A": "1 O at 3.34, 1 O at 3.36, 2 Mg at 3.38", "height_over_the_clean_slab's_outermost_atom_A": 2.99, "most_displaced_atom_of_the_slab": "Mg, by 0.01 Å", "adatom's_Bader_charge_e": -0.06, "adatom's_Hirshfeld_moment_muB": 2.61, "cell's_moment_muB": 3.0, "highest_filled_and_lowest_empty_level_at_the_sampled_k_points_from_the_vacuum_eV": {"r²SCAN+rVV10": [-5.15, -3.27]}, "adatom's_rough_share_of_the_motion_along_the_path": 1.0, "atoms_around_the_adatom_A": "Sb 0.00 0.00 0.00; O -1.47 0.00 -3.00; O 1.51 0.00 -3.00; Mg 0.02 1.50 -3.03; Mg 0.02 -1.49 -3.03; O -1.46 -2.97 -3.00; O -1.46 2.97 -3.00; O 1.51 -2.97 -3.00; Mg -2.95 -1.49 -3.03; Mg -2.95 1.49 -3.03; O 1.51 2.97 -3.00; Mg 2.99 -1.49 -3.03; Mg 2.99 1.49 -3.03"}, "other site 1": {"energy_over_the_lowest_site_eV": 0.357, "nearest_neighbours_A": "1 O at 3.04, 1 Mg at 3.53, 1 Mg at 3.71, 1 Mg at 3.72, 1 Mg at 3.90", "height_over_the_clean_slab's_outermost_atom_A": 3.01, "most_displaced_atom_of_the_slab": "Mg, by 0.02 Å", "adatom's_Bader_charge_e": -0.06, "adatom's_Hirshfeld_moment_muB": 2.61, "cell's_moment_muB": 3.0, "highest_filled_and_lowest_empty_level_at_the_sampled_k_points_from_the_vacuum_eV": {"r²SCAN+rVV10": [-4.91, -3.22], "HSE06+D3(BJ)": [-5.26, -3.08]}, "atoms_around_the_adatom_A": "Sb 0.00 0.00 0.00; O -0.22 0.24 -3.02; Mg 1.27 -1.26 -3.04; Mg -1.71 -1.26 -3.05; Mg 1.27 1.73 -3.05; Mg -1.71 1.73 -3.05; O -0.22 -2.73 -3.01; O 2.74 0.23 -3.01"}}, "in_the_other_searches": {"rev-vdW-DF2": {"lowest site": {"nearest_neighbours_A": "1 O at 2.19, 1 Mg at 3.15, 3 Mg at 3.16", "size_of_the_adatom's_moment_muB": 0.77}, "saddle of the easiest hop": {"nearest_neighbours_A": "1 O at 3.06, 1 Mg at 3.48, 1 Mg at 3.56, 1 O at 3.88, 1 Mg at 3.90, 1 Mg at 3.97", "size_of_the_adatom's_moment_muB": 2.58}}, "PBEsol": {"lowest site": {"nearest_neighbours_A": "1 O at 2.16, 2 Mg at 3.07, 1 Mg at 3.15, 1 Mg at 3.16", "size_of_the_adatom's_moment_muB": 0.76}, "saddle of the easiest hop": {"nearest_neighbours_A": "1 O at 3.16, 1 Mg at 3.32, 1 Mg at 3.34", "size_of_the_adatom's_moment_muB": 2.55}}}, "clean_surface": {"band_edges_on_a_Γ_centred_2x2_mesh_from_the_vacuum_eV": {"r²SCAN+rVV10": [-5.46, -1.36], "HSE06+D3(BJ)": [-6.11, -1.22]}, "the_same_at_the_k_points_of_the_adatom's_runs,_which_can_miss_the_edges": {"r²SCAN+rVV10": [-5.54, -1.15], "HSE06+D3(BJ)": [-6.19, -1.01]}}, "free_atom": {"moment_muB": {"r²SCAN+rVV10": 3.0, "rev-vdW-DF2": 3.0, "PBEsol": 3.0, "HSE06+D3(BJ)": 3.0}}, "notes_on_the_results": {"doubts": ["The search in r²SCAN+rVV10 and rev-vdW-DF2 ended with a site or path that DFT hadn't converged and that might change a barrier.", "In rev-vdW-DF2 the routes are those of an earlier round of the search. The last round's corrected potential lost one of them, or put its site or top at a point that DFT hadn't converged, within 0.1 eV.", "In r²SCAN+rVV10, rev-vdW-DF2 and PBEsol the spin differs between a site and its saddle. The barrier assumes that it changes freely, and a crossing of the two states elsewhere on the path could lie higher."]}, "run_times": ["r²SCAN+rVV10 relaxation of a clean slab (96 atoms): 101 s on 16 vCPUs (AMD EPYC).", "search for sites and paths on the learned potential PET-MAD-S v1.6.0 (97 atoms): 86 s on 8 vCPUs (AMD EPYC).", "r²SCAN+rVV10 single points that steer the search in the DFT code, 5 runs (97 atoms): 16 to 25 s each on one H100.", "search for sites and paths on the learned potential PET-OMat-S v1.0.0, corrected to the DFT points so far, 32 runs (97 atoms): 82 to 1,398 s each on 8 vCPUs (AMD EPYC, Intel Xeon).", "r²SCAN+rVV10 points that settle a minimum, and its search for lower states, in the DFT code, 4 runs (97 atoms): 37 to 58 s each on one H100.", "r²SCAN+rVV10 points that settle a saddle, and its search for lower states, in the DFT code, 15 runs (97 atoms): 39 to 233 s each on one H100.", "r²SCAN+rVV10 single point of a clean slab, with the search for lower states, in the DFT code (96 atoms): 78 s on 16 vCPUs (AMD EPYC).", "r²SCAN+rVV10 states of a free atom in the DFT code (1 atoms): 58 s on 8 vCPUs (AMD EPYC).", "r²SCAN+rVV10 single point of a clean slab, for its band edges, in the DFT code (96 atoms): 11 s on one H200.", "rev-vdW-DF2 relaxation of a clean slab, 2 runs (96 atoms): 23 to 86 s each on 16 vCPUs (AMD EPYC).", "rev-vdW-DF2 single point of a clean slab, with the search for lower states, in the DFT code (96 atoms): 56 s on 16 vCPUs (AMD EPYC).", "rev-vdW-DF2 states of a free atom in the DFT code (1 atoms): 109 s on 8 vCPUs (Intel Xeon).", "rev-vdW-DF2 points that settle a minimum, and its search for lower states, in the DFT code, 3 runs (97 atoms): 35 to 62 s each on one H100.", "rev-vdW-DF2 single points that steer the search in the DFT code, 6 runs (97 atoms): 12 to 22 s each on one H100.", "rev-vdW-DF2 points that settle a saddle, and its search for lower states, in the DFT code, 11 runs (97 atoms): 37 to 164 s each on one H100.", "PBEsol relaxation of a clean slab, 2 runs (96 atoms): 11 to 59 s each on 16 vCPUs (AMD EPYC).", "PBEsol single point of a clean slab, with the search for lower states, in the DFT code (96 atoms): 64 s on 16 vCPUs (AMD EPYC).", "PBEsol states of a free atom in the DFT code (1 atoms): 46 s on 8 vCPUs (Intel Xeon).", "PBEsol points that settle a minimum, and its search for lower states, in the DFT code, 3 runs (97 atoms): 37 to 52 s each on one H100.", "PBEsol single points that steer the search in the DFT code, 13 runs (97 atoms): 12 to 41 s each on one H100.", "PBEsol points that settle a saddle, and its search for lower states, in the DFT code, 7 runs (97 atoms): 42 to 119 s each on one H100.", "HSE06+D3(BJ) single point of a clean slab, with the search for lower states, in the DFT code (96 atoms): 37 s on one H200.", "HSE06+D3(BJ) states of a free atom in the DFT code (1 atoms): 38 s on 8 vCPUs (Intel Xeon).", "HSE06+D3(BJ) single point of a clean slab, for its band edges, in the DFT code (96 atoms): 11 s on one H200.", "HSE06+D3(BJ) single points, with the search for lower states, in the DFT code (97 atoms): 57 s on one H100."]}